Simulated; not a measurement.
{"formula": "ErCo(CN)6·4H2O", "space_group": "Cmcm", "property": "effective masses", "method": {"name": "r²SCAN+rVV10 without spin–orbit coupling or phonons, as the bare bands' conductivity masses, averaged over each edge's carriers at 300 K", "program": "Our DFT code and BoltzTraP2 26.3.1"}, "notes": ["A carrier's mass is the harmonic mean over directions.", "The distance to the next band is the least at one k-point, among the states within 0.1 eV of the edge.", "A density-of-states mass gives the effective density of states at 300 K, and can lie under the conductivity mass where a band isn't parabolic.", "Real 4f levels, which are left out, can lie within the gap, and then take the place of a band edge.", "Coordinates of k are in the reciprocal axes of the conventional cell.", "The remaining notes are on the crystal's structure and ground state.", "Er is calculated as trivalent, with its 4f electrons held in the core, so their moment and levels are left out. Its PAW file is pslibrary's, regenerated with an added f projector that was set by agreement with VASP.", "The gap in r²SCAN+rVV10 is usually too narrow, but the 4f levels that are left out, above all Pr's and Tb's, can really lie inside a wide gap, and make the real one narrower still.", "r²SCAN puts the magnetic metals Cr, Fe and Co too low in energy beside many of their compounds, so this crystal's energy above the hull may be too high."], "caution": "Some of these results are doubtful; see the notes after them.", "values": {"electron_mass_mₑ": 23, "electron_masses_by_direction_mₑ": {"along c": 18, "along b": 22, "along a": 35}, "electron_density_of_states_mass_mₑ": 11, "effective_density_of_conduction_states_at_300_K_per_cm3": 8.8e+20, "conduction_bottom_at": "zone-boundary point k = (0, 1, 0)", "distance_to_the_next_conduction_band_eV": 0.0, "hole_mass_mₑ": 4.2, "hole_masses_by_direction_mₑ": {"along a": 2.9, "along c": 3.1, "along b": 23}, "hole_density_of_states_mass_mₑ": 6.7, "effective_density_of_valence_states_at_300_K_per_cm3": 4.3e+20, "valence_top_at": "zone-boundary point k = (0.5, 0.5, 0)", "distance_to_the_next_valence_band_eV": 0.0}, "structure": {"cell": {"a": 7.222, "b": 12.385, "c": 13.321}, "sites": [["Er", "4c", 0, 0.3238, 0.25], ["Co", "4a", 0, 0, 0], ["C", "8f", 0, 0.1368, 0.0571], ["C", "16h", 0.1835, 0.0448, 0.589], ["O", "8f", 0, 0.3446, 0.6013], ["O", "8g", 0.247, 0.7127, 0.25], ["N", "8f", 0, 0.2222, 0.093], ["N", "16h", 0.2, 0.4253, 0.1421], ["H", "8f", 0, 0.3144, 0.5338], ["H", "8f", 0, 0.4223, 0.5939], ["H", "16h", 0.1727, 0.3047, 0.6908]], "relaxed_in": "r²SCAN+rVV10", "starting_structure": "a measured one from the Crystallography Open Database"}, "ground_state": {"method": "r²SCAN+rVV10", "program": "our DFT code", "energy_above_hull_meV_per_atom": 203, "magnetic_order_without_4f_moments": "none"}, "notes_on_the_results": {"notes": ["A check of the slopes at some points suggests that the interpolation makes the electrons about 11% too heavy."], "on_the_method": {"known_error": "We have no test on bands as narrow as its electrons' and holes', whose masses depend strongly on the functional, and whose real carriers often hop as small polarons."}}, "run_times": {"this_property": ["Our DFT code, r²SCAN+rVV10 single point with band energies, 5 runs (52 atoms, 16 k-points): from 14 s (bands at 26 k-points) to 70 s (bands at 320 k-points) on 16 vCPUs (AMD EPYC), summing to 3.8 min.", "BoltzTraP2, band interpolation and Boltzmann transport (52 atoms, 10 bands, 243 irreducible k-points): 3 s on 4 vCPUs (AMD EPYC).", "Together these used 62 vCPU-minutes."]}}